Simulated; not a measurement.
{"formula": "SrIrInGa", "space_group": "R3m", "property": "optical response and colour of a metal", "method": {"name": "r²SCAN", "program": "dft", "known_error": "In our tests on 21 metals, its reflectance near 633 nm missed the measured one by 4 percentage points in the median, but by 19 to 28 in copper, TiN and AuAl₂, and in an earlier test by 38 in VN."}, "notes": ["The spectrum is that of independent particles, without local fields or spin–orbit coupling. The free electrons' damping isn't calculated, but taken as 0.1 eV. The transitions between bands are smeared by 0.1 eV, and their lifetimes, which would smooth peaks and dips, are left out.", "A reflectance is a flat surface's at normal incidence, and the colour is that of its mirror reflection in daylight. They and ε are means over polarisations. The film is free-standing and has that mean ε, and the sunlight is AM1.5G. The sphere is far smaller than the wavelength, and a value for a range is a mean over photon energy.", "The lowest plasmon is taken as the first energy at which ε₁ rises through zero with an ε₂ under 2, or under 5 if that zero is sharp. The strongest peak of energy loss can lie far higher. Over 8 eV ε₁ often grazes zero, so the plasmon can be many eV wide, and another zero could have counted. Its energy hasn't been tested against measurement."], "structure": {"cell": {"a": 4.404, "c": 17.309}, "sites": [["Sr", "3a", 0, 0, 0], ["Ir", "3a", 0, 0, 0.1989], ["In", "3a", 0, 0, 0.8014], ["Ga", "3a", 0, 0, 0.5469]], "relaxed_in": "r²SCAN", "starting_structure": "a calculated one from the Alexandria database"}, "values": {"unscreened_plasma_energy_of_free_electrons_eV": 3.92, "least_unscreened_plasma_energy_over_polarisations_eV": 2.08, "polarisation_of_plasmon_and_onset": "across c", "lowest_plasmon_eV": 12.45, "interband_onset_eV": null, "reflectance_percent": {"450 nm": 55, "550 nm": 56, "633 nm": 58, "650 nm": 57}, "permittivity_at_633_nm": {"ε1": -7.0, "ε2": 14}, "interband_ε2": {"0.5 eV": 18, "0.75 eV": 43, "1 eV": 42, "1.25 eV": 35, "1.5 eV": 22, "2 eV": 13, "3 eV": 4.6, "5 eV": 5.9}, "plasmonic_quality_−ε1/ε2_at_633_nm": 0.52, "colour_CIELAB": {"L*": 80, "a*": 1, "b*": 1, "C*": 2}, "sunlight_absorbed_by_an_opaque_piece_percent": 41, "daylight_through_a_10_nm_film_percent": 36, "width_of_hyperbolic_range_eV": 0.0, "absorption_of_a_small_sphere_in_water_um2_per_um3": {"400 to 700 nm": 26, "700 to 1350 nm": 5.6}, "mean_interband_ε2_from_800_to_2500_nm": 35}, "ground_state": {"method": "r²SCAN", "program": "dft", "energy_above_hull_meV_per_atom": 135, "magnetic_order": "none"}, "notes_on_the_results": {"notes": ["The free electrons' plasma energy is 3.92 eV (4.6 across c and 2.1 along c). The plasmon is given for light polarised across c, where the crystal conducts best. That polarisation's ε₁ first rises through zero at 0.62 eV, but with an ε₂ of 47 that is too damped to count as a plasmon. The lowest zero that is sharp, or has little loss, is the plasmon at 12.45 eV.", "Up to 8 eV, the mean ε₂ of the transitions between bands has local peaks of 43 at 1.0 eV, 6.7 at 4.4 eV and 6.1 at 6.4 eV. For light polarised across c, the ε₂ of the transitions between bands is already over 1 at 0.3 eV, the lowest energy that is looked at, so no onset is given. A clear window, in which it stays under 1 just above the plasmon, is looked for only where the plasmon lies under 5 eV.", "At 633 nm, by axis, ε is −13 + 16i across c and 4.3 + 9.4i along c. Depending on the polarisation, it reflects 69% across c and 35% along c, a contrast of 34 points.", "Between 0.5 and 5 eV, a small sphere of it in water absorbs with its most prominent peak at 3.19 eV, where its cross-section for each volume is 81 μm² per μm³ and ε is −3.1 + 3.1i for the polarisation that absorbs most. The sphere's plasmon needs ε₁ near −3.5 and a small ε₂.", "From 1.43 eV to 3.52 eV, ε₁ is negative for one polarisation and positive for another, and that is the widest of several such stretches. But to count as hyperbolic it has to be larger in size than ε₂ in both, and no such range is 0.05 eV wide. Within that stretch it comes nearest at 3.30 eV, where ε is −1.8 + 3.1i across c and 2.8 + 4.8i along c."]}, "run_times": {"this_property": ["r²SCAN single point with independent-particle optics (4 atoms, 700 k-points, 175-point k-mesh for the optics, 65 bands, k·p interpolation between the k-points): 51 s on 4 vCPUs (Intel Xeon)."]}}